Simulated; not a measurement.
{"formula": "K4Au2BiSb", "space_group": "Amm2", "property": "spin–orbit splittings at the band edges", "method": {"name": "r²SCAN with spin–orbit coupling", "program": "dft", "known_error": "In our tests on 11 semiconductors with no atom heavier than tellurium, r²SCAN's split-off energies were typically 5% under the measured ones (in Carrier and Wei, arXiv:cond-mat/0403409), while its gaps are usually too narrow, and its spin splittings have had only one test against measurement (Sakano et al., arXiv:1205.3005)."}, "notes": ["The bands, and so the gap, were made self-consistent with spin–orbit coupling, with no atom moved.", "Coordinates of k are in the reciprocal axes of the conventional cell.", "The remaining notes are on the crystal's structure and ground state.", "With spin–orbit coupling a gap in r²SCAN+rVV10 is usually too narrow, so it needn't be nearer the real one than the gap without."], "caution": "The crystal's structure or ground state is in some doubt; see the notes after the results.", "structure": {"cell": {"a": 6.516, "b": 10.476, "c": 7.861}, "sites": [["K", "4d", 0, 0.1686, 0], ["K", "4e", 0.5, 0.1719, 0.3448], ["Au", "4c", 0.2547, 0, 0.6789], ["Bi", "2a", 0, 0, 0.4013], ["Sb", "2b", 0.5, 0, 0.9493]], "relaxed_in": "r²SCAN+rVV10", "starting_structure": "a calculated one from the Open Quantum Materials Database"}, "values": {"r²SCAN_gap_without_the_coupling_eV": 1.23, "r²SCAN_gap_with_the_coupling_eV": 1.09, "valence_top_at": "near k = (0.02, 0.98, 0)", "conduction_bottom_at": "Γ", "valence_spin_splitting_meV": 5, "valence_spin_splitting_coefficient_α_eV_Å": 0.13, "conduction_spin_splitting_meV": 0, "conduction_spin_splitting_coefficient_α_eV_Å": 0.27}, "ground_state": {"method": "r²SCAN+rVV10", "program": "dft", "energy_above_hull_meV_per_atom": 1, "magnetic_order": "none"}, "notes_on_the_results": {"notes": ["Without the coupling, the valence edge at the zone-boundary point k = (0, 1, 0) has three levels within 774 meV. With it, the second pair of levels there lies 674 meV lower than the first, and the third 1.05 eV lower. The closest fit to one threefold level has a split-off energy of 487 meV. That doesn't count as a value, since levels so far apart may be unrelated, and fit by chance.", "Without the coupling, the conduction edge isn't a threefold level that lies clear of the other bands, so it gets no split-off energy.", "Spins at the valence edge: the band's two branches lie 5.1 meV apart. The edge lies 0.020 Å⁻¹ from the zone-boundary point k = (0, 1, 0), where time reversal makes them meet, and 1.1 meV higher than the band there. Near that point they part by 2αk, with a linear coefficient α of 0.13 eV Å across [0 0 1] and next to nothing along it. The spins turn the opposite way to k as k goes round the point, in Dresselhaus's pattern. Their component along any one axis makes up at most 50% of their squared length, with each direction of k weighted by its splitting squared. Rashba's pattern makes up 0% of the spins' squared length, with the same weights.", "Spins at the conduction edge: the band's two branches lie within 1 meV of each other. Near Γ they part by 2αk, with a linear coefficient α of 0.27 eV Å along [1 0 0], 0.07 along [0 1 0], and next to nothing at right angles to both. The spins keep mostly to one axis, along [0 1 0]. Their component along it makes up 93% of their squared length, with each direction of k weighted by its splitting squared. Rashba's pattern makes up 24% of the spins' squared length, with the same weights.", "The remaining notes are on the crystal's structure and ground state.", "Spin–orbit coupling narrows the gap in r²SCAN+rVV10 little, if at all. In our tests on such compounds of Pb, Bi or Po, that gap was typically 20 to 30% narrower than HSE06's, which may itself be too wide."]}, "run_times": {"this_property": ["r²SCAN single point, 2 runs (8 atoms): 8 s (36 k-points) and 29 s (144 k-points) on 4 vCPUs.", "r²SCAN single point with band energies, 2 runs (8 atoms, 36 k-points): 10 s (bands at 18 k-points) and 13 s (bands at 53 k-points) on 4 vCPUs (AMD EPYC).", "r²SCAN+SOC single point with band energies (8 atoms, 36 k-points, with a search for the band edges over many further k-points): 56 s on 16 vCPUs (Intel Xeon).", "Together these used 19 vCPU-minutes."]}}